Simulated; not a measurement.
{"formula": "Ga7BN8", "space_group": "Cm", "property": "point defect", "of": {"defect": "O on N's site", "site": ["N", "4b", 0.0777, 0.2775, 0.5267]}, "method": {"name": "r²SCAN supercell at one k-point, searched from several starting structures in PBEsol, corrected for its size, and set against HSE06's band edges, with the energies of the states that are stable or nearly so from a larger supercell of 128 atoms", "program": "VASP 6.6.1, with our DFT code for the band edges and the permittivity, and pydefect 0.10.1 for the correction", "known_error": "Twenty donors' levels were 0.15 eV from measured ones on average, but the seven deeper than 0.1 eV were 0.4 off and the worst 1.4; formation energies were 0.5 eV off for Schottky and Frenkel pairs, nearly all in halides, and a like calculation of neutral oxygen vacancies was 0.8 eV off; those tests had no larger supercell."}, "notes": ["The remaining notes are on the crystal's structure and ground state.", "The gap in r²SCAN is typically 20 to 30% too narrow, by our tests."], "caution": "Some of these results are doubtful; see the notes after them.", "structure": {"cell": {"a": 10.127, "b": 6.215, "c": 7.377, "beta": 133.1}, "sites": [["Ga", "2a", 0, 0, 0], ["Ga", "2a", 0.0972, 0, 0.6761], ["Ga", "2a", 0.5184, 0, 0.0025], ["Ga", "4b", 0.2661, 0.2506, 0.5136], ["Ga", "4b", 0.3446, 0.2446, 0.1737], ["B", "2a", 0.5934, 0, 0.6744], ["N", "2a", 0.3287, 0, 0.0038], ["N", "2a", 0.4301, 0, 0.6711], ["N", "2a", 0.792, 0, 0.9683], ["N", "2a", 0.9101, 0, 0.6752], ["N", "4b", 0.0777, 0.2775, 0.5267], ["N", "4b", 0.1548, 0.2452, 0.1754]], "relaxed_in": "r²SCAN", "starting_structure": "an ordered model of a disordered alloy, made by putting other elements into a structure from the Materials Project or the Crystallography Open Database and relaxing it with the learned potential PET-OMat"}, "values": {"host_band_gap_eV": 3.4, "stable_charges": [1, -1], "further_charges_may_be_stable": true, "transition_levels": [{"charges": "+1/-1", "above_valence_band_eV": 3.29, "below_conduction_band_eV": 0.1}], "formation_energy_with_fermi_level_at_valence_band_top_eV": {"+1": -2.55, "-1": 4.03}, "formation_energy_with_fermi_level_in_mid_gap_eV": -0.85, "growth_for_these_energies": {"favours_the_defect": "most", "chemical_potentials_from_elements_at_0_K_eV": {"O": -3.36, "N": -1.13}, "in_equilibrium_with": ["the phases into which the crystal would decompose, in its place", "solid BN from the Materials Project", "solid GaO from our own calculations"]}}, "ground_state": {"method": "r²SCAN", "program": "our DFT code", "energy_above_hull_meV_per_atom": 136, "magnetic_order": "none"}, "notes_on_the_results": {"notes": ["Charges from +1 to −1 were calculated, in a supercell of 64 atoms whose images lie 9.6 Å apart. There, at one mean-value k-point, away from Γ, VASP relaxed 36 defect structures with PBEsol, and then, with r²SCAN, the best at each charge that the defect held. A relaxation stops, often at its first step in the second functional, once it is predicted to gain under 4 meV more in the first or 8 meV in the second, and that gain is counted. One that runs out of steps may have up to 50 meV left. The size correction (after Kumagai and Oba) uses a static permittivity of 10.2 to 10.7 by axis. Each of three sites of N had its own search through the charges. The numbers here are for the site N5, on which the defect costs least in r²SCAN, to within 0.05 eV, at a charge of −1. Of the six sites that N has, only three were calculated.", "Aligned by the mean electrostatic potential, HSE06's valence-band top lies 0.57 eV below r²SCAN's, and its conduction-band bottom 0.30 eV above r²SCAN's, whose gap is 2.53 eV with the supercell's settings. Unless it is said below, a deep level stays put while those edges move, so its depth changes by that edge's shift.", "With r²SCAN, VASP also relaxed the states that are stable or nearly so in a larger supercell, of 128 atoms whose images lie 11.9 Å apart, and corrected them likewise. That changed their energies by +0.09 eV at +1, +0.08 eV at 0 and +0.25 eV at −1. The results include those changes, while the structures and any other state's energy are the first cell's. Counting from the valence-band top, the first cell alone gave (+1/−1) at 3.21 eV.", "The level (+1/−1) takes more than one electron at once, but there the charge 0 lies 0.08 eV higher by a hydrogen-like estimate, so near that a negative U isn't shown.", "At a charge of +1, it has 3 Ga at 1.90 Å, where N had 1 B at 1.70 Å and 3 Ga at 1.99 Å (of which 1 B is now 2.85 Å away), and lies 0.6 Å off the site. At a charge of −1, it has 1 B at 1.48 Å and 2 Ga at 2.08 to 2.18 Å, where N had 1 B at 1.70 Å and 3 Ga at 1.99 Å (of which 1 Ga is now 2.20 Å away), and lies 0.4 Å off the site.", "These energies put the crystal 136 meV per atom above its competing phases of other formulas, so it is taken as level with them, which narrows the chemical potentials' range or fixes them.", "The levels on the other sites are only for information, and are from r²SCAN's energies in the first supercell, counted from HSE06's valence-band top. On N6 it costs 0.72 eV more in mid-gap, and has (+1/0) shallow, about 0.029 eV from the conduction-band bottom by a hydrogen-like model. On N2 it costs 0.50 eV more in mid-gap, and has (+1/−1) at 3.21 eV.", "N₂ and O₂ are taken as no richer than at 1000 K and 1 bar, and all else is at 0 K. With the Fermi level less than 2.55 eV above the valence-band top its energy is below zero, so it would form until it had pushed the Fermi level back. No growth is in equilibrium with so unstable a crystal. Its own atoms' chemical potentials are on average 0.14 eV higher than those that are used, and one element's may be several times that, which would shift the formation energies, but not the levels.", "The level (+1/−1) lies so near the conduction-band bottom that the charge −1 may not be stable. Only the nearest neighbours are listed, so longer bonds may be left out. An element's sites are numbered in the order in which the structure lists them. HSE06 often makes so wide a gap too narrow, by a few tenths of an eV or, in the widest, by over 2 eV, so levels may lie further from one edge or both than is given, and one just inside the true gap may be missed. The edges' error also passes into the formation energies of charged states, and of those with a shallow or localised carrier."]}, "run_times": {"this_property": ["Our DFT code, r²SCAN single point (16 atoms, 63 k-points): 9 s on 4 vCPUs (AMD EPYC 9R45).", "Our DFT code, HSE06 single point with band energies (16 atoms, 63 k-points, bands at 2 k-points): 90 s on 16 vCPUs (AMD EPYC).", "Our DFT code, r²SCAN single point with band energies (16 atoms, 108 k-points, bands at 4 k-points): 35 s on 4 vCPUs (Intel Xeon).", "Our DFT code, r²SCAN DFPT Γ-point phonons, permittivity and Born charges with their ground state (16 atoms, 100 k-points, further k-points of its own for the field's response): 64 s on 16 vCPUs (AMD EPYC).", "pydefect, finite-size charge corrections, 39 runs: 2 to 4 s each on 4 vCPUs, summing to 93 s.", "Its runs, timed or not, include those on the perfect crystal, and any on an element, but not those behind its hull of competing phases."]}}